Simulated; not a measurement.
{"formula": "Cs2RbSbBr6", "space_group": "P2_1/c", "property": "Mössbauer parameters", "of": {"nucleus": "121Sb"}, "method": {"name": "r²SCAN+rVV10", "program": "dft", "known_error": "In our tests its isomer shifts missed 16 measured ones by 0.5 mm/s on average, and its quadrupole couplings missed 83 measured ones of various elements, three of them Sb's, by 10% in the median."}, "notes": ["The parameters are for atoms at rest. Velocities are for the γ ray of 37.13 keV. The coupling is eQVzz, for the ground level's tabulated quadrupole moment Q of −543 mb (Stone, IAEA, INDC(NDS)-0833, 2021).", "The isomer shift is against InSb, from the density at the nucleus by a straight line that is fitted to the measured shifts of 16 sites. In our tests that line put InSb itself at +0.47 mm/s, and not at zero. How well it ranks similar crystals hasn't been tested.", "Spin–orbit coupling is left out, which can move the gradients at and beside Sb. In our tests it moved some heavy elements' by next to nothing, and Bi's in Bi₂Se₃ by over half.", "Where the asymmetry is near 1, the signs and Vzz's axis say little.", "The remaining notes are on the crystal's structure and ground state.", "The gap of a halide in r²SCAN+rVV10 is typically 25 to 35% too narrow, by our tests.", "With spin–orbit coupling a gap in r²SCAN+rVV10 is usually too narrow, so it needn't be nearer the real one than the gap without."], "structure": {"cell": {"a": 7.794, "b": 8.727, "c": 14.209, "beta": 123.52}, "sites": [["Cs", "4e", 0.2901, 0.0846, 0.754], ["Rb", "2a", 0, 0, 0], ["Sb", "2d", 0.5, 0, 0.5], ["Br", "4e", 0.1862, 0.0173, 0.2701], ["Br", "4e", 0.2351, 0.6644, 0.0393], ["Br", "4e", 0.3835, 0.2171, 0.0436]], "relaxed_in": "r²SCAN+rVV10", "starting_structure": "a calculated one from the Alexandria database"}, "values": {"sites": {"Sb": {"isomer_shift_mm_per_s": -9.88, "quadrupole_coupling_mm_per_s": 0.49, "Vzz_1e21_V_per_m2": -1.12, "asymmetry": 0.82, "Vzz_axis": "at 81° to its shortest bond (to Br)"}}}, "ground_state": {"method": "r²SCAN+rVV10", "program": "dft", "energy_above_hull_meV_per_atom": 33, "magnetic_order": "none"}, "notes_on_the_results": {"notes": ["By Löwdin's projections, Sb's valence shell holds 1.97 s and 2.08 p electrons, of which the p orbital along the axis of Vzz holds 0.70 electrons, and the two across it 0.69 each on average. These counts move charge from anions to cations, so they compare only between sites with like neighbours, and to about 0.03 electron. In our tests an imbalance of under 0.2 electron followed the gradient poorly. In a few test crystals an s electron was worth about −19 mm/s of shift, and a p electron +1."]}, "run_times": {"this_property": ["r²SCAN+rVV10 single point with electric field gradients (20 atoms, 60 k-points): 25 s on 16 vCPUs (Intel Xeon).", "r²SCAN+rVV10 single point (20 atoms, 60 k-points): 31 s on 16 vCPUs (Intel Xeon).", "Together these used 15 vCPU-minutes."]}}